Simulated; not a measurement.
{"reaction": "Pt(C5Me5)Me3 → Pt(C5Me5)Me2 + Me", "what": "Loss of Me from trimethyl(pentamethylcyclopentadienyl)platinum as a radical, in the gas", "ligands": {"C5Me5": "pentamethylcyclopentadienyl", "Me": "methyl"}, "about": "Each species is calculated as one uncharged molecule in vacuum, in its lowest form found, whatever its form in a real solid, liquid or vapour. Molecules are chosen to fill series, and some have never been made.", "series": ["Loss of Me from PtMe3Z as a radical, in the gas"], "method": {"program": "The DFT code, in Gaussian basis sets, with all electrons and scalar relativity (X2C).", "structures": "Shapes, conformers and spins were searched with the learned potential OrbMol-v2. The lowest few of each spin were then relaxed in PBE0-D3(BJ), which also gave the harmonic vibrations. That used x2c-TZVPPall on C and H, and the energies' basis on other atoms.", "energies": "Single points on those structures, each with a search for lower electronic states, in x2c-TZVPPall (quadruple zeta from K on) with added diffuse functions, and with no counterpoise correction. Open shells are unrestricted, and so is a singlet where that lowers it. Each species has the spin that is lowest in ωB97M-V, which is the main method. ωB97M(2) is a double hybrid. Its second-order term can fail badly for a partly filled d shell, above all in the first row.", "thermal_terms": "An ideal gas at 1 bar, of rigid rotors with PBE0-D3(BJ)'s unscaled harmonic vibrations. The entropy of modes under about 100 cm⁻¹ is damped by Grimme's formula. Only one conformer counts, so entropies and free energies of floppy molecules are rough. All the methods share these terms, and the spin–orbit shift.", "charges_and_bond_orders": "Intrinsic charges and spin populations come from the DFT code's own form of intrinsic atomic orbitals, and bond orders are Wiberg–Mayer indices in similar orbitals.", "spin_orbit_coupling": "Its shift is that of self-consistent two-component PBE0, in a triple-zeta basis with spin–orbit core potentials on heavy atoms. A light degenerate radical has its first-order lowering instead, and a free F, Cl or Br atom has its hydride's shift plus that lowering (an atom's from the DFT code's built-in PBE atom)."}, "check_against_measurements": "This reaction counts as unchecked, as the check had too few cases like it. On 30 measured transition metals' bond enthalpies (nearly all to F, Cl or methyl, and none of them to Zr or Hf), ωB97M-V is off by a mean of 18 kJ/mol (4.8%), and passes the marks that were set beforehand.", "check_of_the_search": "Of 139 random reactions that were searched again, with 2.5 times the effort and other random starts, 0 of 263 species and 2 of 32 saddles came out over 4 kJ/mol lower. The largest fall in a barrier was 41 kJ/mol (13%). The reaction enthalpies moved by a mean of 0.1 kJ/mol (0.04%). That leaves out 1 whose repeat hadn't ended.", "products_less_reactants": {"enthalpy_at_298_K_kJ_per_mol": {"ωB97M-V": 216.6, "PBE0-D3(BJ)": 210.6, "r²SCAN-D4": 197.9, "ωB97M(2)": 229.9}, "agreement": "The 4 values agree on its sign. They span 32 kJ/mol, or 15% of ωB97M-V's.", "its_parts_kJ_per_mol": {"ωB97M-V electronic energy": 235.2, "spin–orbit shift": -0.9, "PBE0-D3(BJ) zero-point energy": -24.0, "heating to 298 K": 6.4}, "PBE0-D3(BJ)_entropy_at_298_K_J_per_mol_K": 179, "ωB97M-V_Gibbs_energy_at_1_bar_kJ_per_mol": {"298 K": 163, "500 K": 127, "700 K": 92}, "D3(BJ)_dispersion's_part_of_PBE0's_value_kJ_per_mol": 18.5}, "the_broken_bond_in_PBE0-D3(BJ)": {"ligand": "Me", "distances_Å": {"Pt–C": 2.057}, "bond_order": 0.69, "relaxed_force_constant_N_per_m": 247, "ligand's_intrinsic_charge_e": -0.25, "ligand's_Bader_charge_e": -0.15, "electronic_energy_to_part_the_unrelaxed_fragments_kJ_per_mol": 294, "their_relaxation_afterwards_kJ_per_mol": {"the rest": -31, "the ligand": -33}}, "ceilings_on_the_rate": {"method": "A rough ceiling, as no path was searched: the equilibrium constant, times the rate at which the two products would rejoin if every collision of hard spheres 5 Å across did so, and at most kT/h. A barrier to rejoining, a change of spin or the need to line up makes the real rate lower, perhaps by powers of ten. It's the forward rate alone, in the high-pressure limit, so a small molecule at a reactor's pressure can be far slower, and a surface far faster. The rates aren't checked against measurements, and an error of 10 kJ/mol changes one 8-fold at 300 °C. The methods share their entropies, whose error can be tenfold too, and isn't in the spread.", "200 °C": {"log10_of_the_rate_per_s": {"ωB97M-V": -4.6, "PBE0-D3(BJ)": -3.9, "r²SCAN-D4": -2.5, "ωB97M(2)": -6.1}, "spread_across_methods_in_powers_of_ten": 3.5, "in_ωB97M-V": {"set_by": "the products' parting", "ΔH_kJ_per_mol": 217, "log10_of_the_prefactor_of_exp(−ΔH/RT)_per_s": 19.4}}, "300 °C": {"log10_of_the_rate_per_s": {"ωB97M-V": -0.5, "PBE0-D3(BJ)": 0.1, "r²SCAN-D4": 1.2, "ωB97M(2)": -1.7}, "spread_across_methods_in_powers_of_ten": 2.9, "in_ωB97M-V": {"set_by": "the products' parting", "ΔH_kJ_per_mol": 217, "log10_of_the_prefactor_of_exp(−ΔH/RT)_per_s": 19.3}}, "400 °C": {"log10_of_the_rate_per_s": {"ωB97M-V": 2.4, "PBE0-D3(BJ)": 2.9, "r²SCAN-D4": 3.9, "ωB97M(2)": 1.4}, "spread_across_methods_in_powers_of_ten": 2.5, "in_ωB97M-V": {"set_by": "the products' parting", "ΔH_kJ_per_mol": 217, "log10_of_the_prefactor_of_exp(−ΔH/RT)_per_s": 19.2}}}, "species": [{"species": "Pt(C5Me5)Me3", "name": "trimethyl(pentamethylcyclopentadienyl)platinum", "formula": "C13H24Pt", "spin": "singlet", "spins_tried": ["singlet", "triplet", "quintet"], "starts_relaxed": {"by the learned potential": 38, "by DFT, until clearly higher": 5}, "in_PBE0-D3(BJ)": {"bonds_to_the_centre": [{"ligand": "C5Me5", "count": 1, "binds": "by 5 of its 5 possible donor atoms", "distances_Å": {"Pt–C": [2.281, 2.287, 2.289, 2.294, 2.294]}, "sum_of_those_bonds'_orders": 0.86, "ligand's_intrinsic_charge_e": -0.32}, {"ligand": "Me", "count": 3, "distances_Å": {"Pt–C": 2.054}, "bond_order": 0.7, "relaxed_force_constant_N_per_m": 251, "ligand's_intrinsic_charge_e": -0.23}], "angles_degrees": {"C–Pt–C": [85, 86], "C–Pt–C5Me5": [128]}, "centre's_charge_e": {"intrinsic": 1.03, "Bader": 0.53}, "dipole_moment_D": 3.04, "highest_filled_level_eV": -5.77, "orbital_gap_eV": 5.43, "zero_point_energy_kJ_per_mol": 873.1, "entropy_at_298_K_J_per_mol_K": 608, "strongest_harmonic_infrared_bands_[cm⁻¹,km/mol]": [[3028, 178], [3039, 118], [3047, 62], [3113, 82], [3141, 88]], "atoms_Å": "Pt 0.000 0.000 0.000; C 0.633 -2.190 2.481; C -0.268 -1.822 1.356; C -1.445 -0.994 1.470; C -1.933 -0.373 2.731; C -2.076 -0.955 0.200; C -3.346 -0.258 -0.135; C -1.295 -1.735 -0.719; C -1.647 -2.033 -2.134; C -0.194 -2.286 0.015; C 0.833 -3.207 -0.542; H 0.788 -1.347 3.157; H 0.215 -3.011 3.072; H 1.612 -2.508 2.122; H -1.105 0.010 3.330; H -2.474 -1.099 3.346; H -2.607 0.459 2.532; H -4.190 -0.953 -0.104; H -3.556 0.550 0.566; H -3.311 0.174 -1.136; H -0.757 -2.239 -2.729; H -2.303 -2.906 -2.211; H -2.165 -1.193 -2.599; H 0.468 -4.238 -0.540; H 1.753 -3.179 0.041; H 1.085 -2.947 -1.571; C 1.704 0.091 -1.142; H 2.098 1.104 -1.220; H 1.481 -0.272 -2.148; H 2.469 -0.546 -0.692; C -0.585 1.664 -1.054; H -1.415 2.142 -0.530; H 0.220 2.389 -1.165; H -0.917 1.359 -2.049; C 0.953 1.314 1.264; H 0.212 1.782 1.917; H 1.674 0.768 1.878; H 1.484 2.099 0.725"}}, {"species": "Pt(C5Me5)Me2", "name": "dimethyl(pentamethylcyclopentadienyl)platinum", "formula": "C12H21Pt", "spin": "doublet", "⟨S²⟩_in_ωB97M-V": 0.755, "spins_tried": ["doublet", "quartet"], "starts_relaxed": {"by the learned potential": 30, "by DFT, until clearly higher": 3}, "in_PBE0-D3(BJ)": {"bonds_to_the_centre": [{"ligand": "C5Me5", "count": 1, "binds": "by 5 of its 5 possible donor atoms", "distances_Å": {"Pt–C": [2.281, 2.282, 2.293, 2.294, 2.317]}, "sum_of_those_bonds'_orders": 1.1, "ligand's_intrinsic_charge_e": -0.19}, {"ligand": "Me", "count": 2, "distances_Å": {"Pt–C": 2.043}, "bond_order": 0.74, "relaxed_force_constant_N_per_m": 252, "ligand's_intrinsic_charge_e": -0.3}], "angles_degrees": {"C–Pt–C": [86], "C–Pt–C5Me5": [137]}, "centre's_charge_e": {"intrinsic": 0.79, "Bader": 0.41}, "centre's_intrinsic_spin_population": 0.49, "dipole_moment_D": 3.49, "highest_filled_level_eV": -4.83, "orbital_gap_eV": 2.69, "zero_point_energy_kJ_per_mol": 770.8, "entropy_at_298_K_J_per_mol_K": 592, "strongest_harmonic_infrared_bands_[cm⁻¹,km/mol]": [[3022, 114], [3037, 88], [3044, 74], [3111, 89], [3142, 56]], "atoms_Å": "Pt 0.000 0.000 0.000; C 3.102 1.327 0.281; C 2.044 0.531 0.953; C 0.996 1.052 1.778; C 0.792 2.484 2.128; C 0.240 -0.046 2.269; C -0.898 0.026 3.223; C 0.805 -1.255 1.726; C 0.347 -2.636 2.029; C 1.907 -0.895 0.905; C 2.813 -1.833 0.190; H 2.748 2.326 0.026; H 3.440 0.847 -0.637; H 3.974 1.443 0.933; H 1.112 3.140 1.318; H -0.258 2.698 2.327; H 1.361 2.759 3.022; H -1.435 0.970 3.130; H -1.612 -0.780 3.052; H -0.548 -0.055 4.257; H 0.577 -3.318 1.210; H -0.729 -2.670 2.198; H 0.836 -3.022 2.929; H 3.219 -1.381 -0.716; H 3.657 -2.128 0.821; H 2.289 -2.743 -0.106; C -1.464 1.270 -0.647; H -2.373 0.728 -0.917; H -1.707 2.002 0.127; H -1.126 1.808 -1.537; C -0.369 -1.073 -1.699; H 0.360 -1.880 -1.813; H -0.327 -0.436 -2.586; H -1.369 -1.512 -1.658"}}, {"species": "Me", "name": "methyl radical", "formula": "CH3", "smiles": "[CH3]", "spin": "doublet", "⟨S²⟩_in_ωB97M-V": 0.753}], "run_times": ["search over shapes, conformers and spins, with the learned potential OrbMol-v2, 3 runs (4 to 38 atoms): 14 to 693 s each on 4 vCPUs (AMD EPYC).", "PBE0-D3(BJ) relaxations and vibrations, in the DFT code, 2 runs (34 to 38 atoms): 1,115 to 1,403 s each on 16 vCPUs (AMD EPYC, Intel Xeon).", "single points in four functionals, with PBE0's charges and bond orders, in the DFT code, 2 runs (34 to 38 atoms): 321 to 424 s each on 16 vCPUs (AMD EPYC).", "PBE0-D3(BJ) relaxations and vibrations, in the DFT code (4 atoms): 14 s on 4 vCPUs (Intel Xeon).", "single points in four functionals, with PBE0's charges and bond orders, in the DFT code (4 atoms): 15 s on 4 vCPUs (AMD EPYC).", "PBE0 single points without and with spin–orbit coupling, in the DFT code, 2 runs (34 to 38 atoms): 48 to 153 s each on 16 vCPUs (AMD EPYC).", "PBE0 single points without and with spin–orbit coupling, in the DFT code (4 atoms): 3 s on 4 vCPUs (AMD EPYC).", "PBE0-D3(BJ) single points of the two unrelaxed fragments, in the DFT code (34 atoms): 30 s on 16 vCPUs (AMD EPYC)."]}